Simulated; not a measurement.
{"material": "amorphous SiO₂/largely crystalline HfO₂ with an oxide layer of 75% Ga and 25% Sc", "family": "dipole layers between amorphous silica and largely crystalline hafnia", "design": {"dopant": "Sc", "codopant": "Ga", "share": 75}, "added_cations_1e14_per_cm2": {"Ga": 5.44, "Sc": 1.81}, "method": "Learned potentials made this structure. NEP89 quenched the two films, and PET-MAD relaxed them, and then, with every mass set to 25 u, melted the middle of the stack at 5000 K, held it at 3200 K for 4.5 ps, cooled it to 1400 K in 9 ps and then to 100 K, and relaxed it. r²SCAN at 500 eV (PAW, Γ point, dipole correction) then relaxed it for up to 12 steps, towards 0.12 eV/Å. Atoms tagged 0 stayed where the potentials put them, and those tagged 2 moved as one body. The undoped stacks' and crystalline oxides' values were calculated beforehand in the DFT code, with the same PAW files. A threshold shift is the vacuum step of a blank, which is the same stack with a layer of HfO₂, less this stack's.", "check_against_measurements": "This method missed its check: for six elements, differences between mean shifts were 0.32 V off, where 0.25 was allowed and predicting no change gives 0.44. That supports a large change's direction, and not its size. The other quantities are unchecked. No measured shift was compared for Ga. Measured with Sc alone, in other stacks: −0.05 V for a whole film of its oxide, with fixed charge taken out (Adachi et al., ECS Transactions 11(4), 157, 2007).", "limits": "There is no silicon channel, gate metal or fixed charge, and the layer was put at the interface by hand. The potentials have no explicit long-range electrostatics. PET-MAD's energies favour large dipoles more than r²SCAN's do, so it probably exaggerates differences between layers. The slab's free faces can set its gap. The melt's height is fixed by an assumed volume for each oxide, which the added thickness mostly repeats.", "note": "This is one small glass. Its step scatters from glass to glass by 0.6 to 1.2 V, depending on the layer, so only the mean of many is a prediction. A state's shares are as the DFT code divides it among the atoms, and another division would give other shares.", "zero_of_the_shifts": "The blank only adds HfO₂ to HfO₂, which should shift nothing, yet its vacuum step lies 0.26 ± 0.05 V from that of the stack with no layer, for an unknown cause. So the zero of these shifts is unsure by about that much, and those from the blank were mostly more negative than the measured ones.", "threshold_shift_of_all_cells_V": {"mean": 0.043, "standard_error": 0.068, "cells": 127, "mean_from_the_stack_with_no_layer": 0.308}, "r2SCAN": {"vacuum_step_hafnia_less_silica_eV": -1.918, "slab_gap_eV": 4.099, "highest_filled_state_shares": {"O": 0.94, "Si": 0.0, "Hf": 0.05, "Sc": 0.0, "Ga": 0.01}, "lowest_empty_state_shares": {"O": 0.53, "Si": 0.01, "Hf": 0.24, "Sc": 0.02, "Ga": 0.19}, "threshold_shift_V": 0.329, "largest_force_left_eV_per_angstrom": 0.091, "dopants": {"Ga": {"effective_coordination_number": 4.05, "oxygen_bond_angstrom": 1.869, "share_of_its_oxygens_on_Si": 0.33, "share_of_its_oxygens_on_Hf": 0.56}, "Sc": {"effective_coordination_number": 5.11, "oxygen_bond_angstrom": 2.108, "share_of_its_oxygens_on_Si": 0.33, "share_of_its_oxygens_on_Hf": 0.75}}, "Si_O_Si_bridges": 42, "oxygens_on_one_Si": 12, "O_O_bonds": 0}, "structure_from_the_learned_potentials": {"cell_angstrom": [10.5, 10.5, 29.0], "elements": "O Si O O Si O O O O O O O Si Si O O Si Si O O Si O O O O O O Si Si O Si Si O Si Si Si O Si O O O Si Si O O O O O Si Si O O Si Si O O O O O O Si O O O O Si O O O O Si O O O O Hf O O Hf O O O O O O O Hf O O O O O O Hf O O O O Hf O O O Hf Hf O O Hf Hf O O O O O O O O Hf O Hf O Hf Hf O Hf O Hf O Hf O Hf Hf O Hf O O Hf O Hf Hf O O Hf O Hf Sc Sc O Ga O Ga Ga O Ga O O O O Ga O O O O O Ga", "tags": "11101010001001110000010010011111101100010101111100010010000101001011001012222211221111222121212211221211112221111112122212222121211121212221121111111111111111111111", "positions_angstrom": [[1.996, 5.73, 9.956], [3.143, 9.163, 16.115], [10.459, 1.854, 10.939], [10.174, 3.996, 5.467], [7.968, 3.076, 13.373], [6.128, 1.006, 5.945], [5.731, 1.187, 10.514], [4.032, 7.667, 8.568], [0.287, 7.834, 7.783], [8.171, 8.088, 8.132], [4.838, 0.184, 12.808], [9.475, 1.37, 5.858], [5.433, 10.312, 6.839], [3.049, 4.509, 9.747], [9.71, 8.623, 10.21], [8.598, 0.444, 12.108], [9.619, 8.668, 8.533], [2.504, 10.096, 7.101], [2.319, 4.42, 5.846], [2.261, 8.677, 6.299], [0.765, 8.012, 6.238], [6.844, 6.958, 10.14], [1.303, 0.606, 6.728], [10.314, 9.224, 5.628], [8.283, 7.478, 12.226], [5.412, 8.695, 6.522], [7.575, 3.194, 5.769], [1.809, 6.776, 11.172], [5.369, 10.324, 11.359], [4.323, 4.921, 10.713], [6.8, 7.672, 11.568], [8.845, 1.64, 11.086], [10.236, 4.222, 10.057], [4.936, 7.294, 7.264], [4.376, 5.778, 12.127], [0.699, 3.302, 10.987], [6.409, 2.52, 8.071], [6.594, 1.3, 9.132], [6.242, 6.45, 7.711], [2.205, 3.23, 10.332], [8.523, 5.543, 8.691], [9.735, 8.082, 11.781], [10.264, 0.127, 6.512], [8.127, 1.367, 9.661], [0.759, 3.894, 12.492], [0.526, 9.398, 17.985], [5.577, 6.876, 12.278], [4.339, 8.093, 16.04], [9.132, 2.937, 6.176], [0.816, 5.0, 6.099], [6.099, 10.469, 8.322], [2.116, 8.193, 10.502], [6.217, 2.586, 6.446], [9.75, 4.507, 8.565], [0.33, 6.873, 11.815], [9.269, 3.171, 7.78], [0.504, 5.069, 7.697], [4.152, 6.164, 6.388], [0.719, 6.55, 5.535], [4.31, 9.464, 10.523], [3.755, 4.588, 6.618], [2.926, 6.49, 12.306], [2.544, 9.824, 8.693], [3.454, 4.271, 8.182], [1.528, 3.124, 15.315], [7.463, 6.754, 8.704], [4.549, 4.807, 13.386], [8.178, 3.014, 11.774], [3.888, 0.28, 6.698], [4.923, 3.544, 6.12], [3.294, 8.734, 9.567], [9.679, 10.195, 7.975], [7.458, 10.084, 14.544], [2.793, 2.339, 21.513], [0.067, 2.331, 21.708], [4.197, 7.581, 22.003], [2.825, 0.582, 23.464], [8.077, 0.583, 23.464], [0.622, 3.734, 17.176], [4.484, 2.328, 18.074], [0.061, 5.828, 21.712], [8.071, 4.082, 23.479], [1.12, 5.779, 17.582], [3.268, 0.097, 15.32], [5.819, 10.462, 16.466], [1.522, 3.907, 19.108], [9.444, 4.078, 22.003], [2.821, 4.08, 23.474], [0.386, 0.576, 23.523], [4.448, 2.425, 15.253], [2.784, 5.825, 21.516], [8.964, 5.773, 17.702], [8.034, 5.826, 21.518], [8.0, 5.593, 19.416], [8.044, 2.342, 21.518], [0.068, 9.326, 21.704], [1.945, 2.044, 17.411], [3.839, 7.55, 19.659], [1.535, 2.33, 23.095], [8.074, 7.579, 23.468], [6.201, 4.67, 16.411], [5.632, 7.586, 23.533], [5.052, 7.479, 17.851], [10.401, 7.357, 17.861], [8.494, 9.77, 17.464], [9.334, 4.079, 19.92], [4.197, 4.082, 22.003], [6.786, 2.334, 23.1], [5.313, 9.33, 21.711], [6.624, 2.288, 13.884], [9.251, 0.487, 19.916], [7.037, 3.716, 18.992], [9.668, 7.52, 15.856], [3.98, 4.16, 19.882], [6.179, 6.091, 18.864], [0.382, 7.579, 23.528], [5.255, 4.248, 18.222], [5.637, 0.582, 23.526], [9.449, 7.577, 22.0], [5.63, 4.082, 23.532], [7.928, 9.509, 19.401], [4.203, 0.584, 21.999], [2.822, 7.579, 23.47], [6.781, 5.831, 23.103], [5.318, 2.334, 21.71], [8.466, 2.301, 19.372], [5.31, 5.834, 21.717], [2.166, 9.421, 19.442], [2.791, 9.329, 21.515], [2.509, 5.82, 19.279], [5.633, 3.917, 14.688], [3.348, 9.597, 17.75], [1.534, 9.326, 23.095], [3.864, 5.719, 17.745], [8.043, 9.329, 21.516], [2.687, 2.245, 19.364], [0.38, 4.077, 23.529], [9.454, 0.578, 21.998], [6.784, 9.331, 23.097], [1.262, 7.498, 19.459], [1.46, 0.721, 19.709], [1.53, 5.826, 23.099], [8.931, 7.611, 19.58], [5.21, 0.423, 18.307], [5.487, 0.65, 14.539], [8.269, 5.894, 15.816], [6.899, 7.465, 16.51], [2.797, 1.842, 15.79], [9.714, 2.132, 17.676], [0.212, 8.696, 14.879], [7.243, 9.224, 16.147], [7.622, 4.54, 14.042], [9.04, 0.238, 13.842], [10.168, 9.034, 13.105], [10.244, 10.494, 15.322], [3.964, 0.472, 19.904], [9.949, 4.555, 15.591], [0.183, 3.594, 14.163], [6.064, 9.018, 18.807], [6.915, 0.938, 19.158], [9.259, 2.313, 14.055], [1.783, 8.404, 15.71], [6.6, 9.258, 11.466], [10.083, 0.298, 17.198]]}, "structure_after_r2SCAN": {"cell_angstrom": [10.5, 10.5, 29.0], "elements": "O Si O O Si O O O O O O O Si Si O O Si Si O O Si O O O O O O Si Si O Si Si O Si Si Si O Si O O O Si Si O O O O O Si Si O O Si Si O O O O O O Si O O O O Si O O O O Si O O O O Hf O O Hf O O O O O O O Hf O O O O O O Hf O O O O Hf O O O Hf Hf O O Hf Hf O O O O O O O O Hf O Hf O Hf Hf O Hf O Hf O Hf O Hf Hf O Hf O O Hf O Hf Hf O O Hf O Hf Sc Sc O Ga O Ga Ga O Ga O O O O Ga O O O O O Ga", "tags": "11101010001001110000010010011111101100010101111100010010000101001011001012222211221111222121212211221211112221111112122212222121211121212221121111111111111111111111", "positions_angstrom": [[2.045, 5.678, 9.943], [3.386, 8.748, 15.891], [10.565, 1.727, 10.713], [10.174, 3.996, 5.467], [8.157, 2.798, 13.29], [6.128, 1.006, 5.945], [5.755, 1.189, 10.523], [4.032, 7.667, 8.568], [0.287, 7.834, 7.783], [8.171, 8.088, 8.132], [4.834, 0.142, 12.771], [9.475, 1.37, 5.858], [5.433, 10.312, 6.839], [3.102, 4.469, 9.743], [9.746, 8.56, 10.186], [8.822, 0.23, 11.965], [9.619, 8.668, 8.533], [2.504, 10.096, 7.101], [2.319, 4.42, 5.846], [2.261, 8.677, 6.299], [0.765, 8.012, 6.238], [6.829, 6.949, 10.132], [1.303, 0.606, 6.728], [10.314, 9.224, 5.628], [8.308, 7.421, 12.189], [5.412, 8.695, 6.522], [7.575, 3.194, 5.769], [1.854, 6.705, 11.161], [5.382, 10.302, 11.325], [4.379, 4.88, 10.704], [6.812, 7.646, 11.564], [8.977, 1.453, 10.957], [10.275, 4.175, 10.036], [4.936, 7.294, 7.264], [4.426, 5.714, 12.131], [0.761, 3.188, 10.868], [6.409, 2.52, 8.071], [6.594, 1.3, 9.132], [6.242, 6.45, 7.711], [2.279, 3.157, 10.257], [8.523, 5.543, 8.691], [9.776, 7.962, 11.717], [10.264, 0.127, 6.512], [8.144, 1.253, 9.591], [0.839, 3.7, 12.398], [0.759, 8.917, 17.779], [5.598, 6.847, 12.291], [4.571, 7.665, 15.798], [9.132, 2.937, 6.176], [0.816, 5.0, 6.099], [6.099, 10.469, 8.322], [2.158, 8.144, 10.533], [6.217, 2.586, 6.446], [9.75, 4.507, 8.565], [0.346, 6.734, 11.74], [9.269, 3.171, 7.78], [0.504, 5.069, 7.697], [4.152, 6.164, 6.388], [0.719, 6.55, 5.535], [4.328, 9.461, 10.484], [3.755, 4.588, 6.618], [2.956, 6.393, 12.311], [2.544, 9.824, 8.693], [3.454, 4.271, 8.182], [1.727, 2.761, 15.179], [7.463, 6.754, 8.704], [4.657, 4.694, 13.346], [8.336, 2.801, 11.696], [3.888, 0.28, 6.698], [4.923, 3.544, 6.12], [3.291, 8.726, 9.56], [9.679, 10.195, 7.975], [7.673, 9.785, 14.393], [2.958, 1.84, 21.313], [0.232, 1.831, 21.508], [4.362, 7.081, 21.804], [2.99, 0.082, 23.264], [8.242, 0.083, 23.265], [0.78, 3.283, 17.029], [4.631, 1.838, 17.886], [0.226, 5.328, 21.512], [8.236, 3.582, 23.279], [1.282, 5.324, 17.441], [3.552, -0.266, 15.21], [6.053, 10.044, 16.313], [1.709, 3.425, 18.935], [9.609, 3.578, 21.804], [2.986, 3.58, 23.274], [0.551, 0.076, 23.323], [4.625, 2.138, 15.125], [2.949, 5.325, 21.316], [9.116, 5.378, 17.533], [8.199, 5.326, 21.318], [8.152, 5.109, 19.219], [8.209, 1.842, 21.318], [0.233, 8.826, 21.505], [2.064, 1.542, 17.225], [4.018, 7.071, 19.47], [1.7, 1.83, 22.896], [8.239, 7.079, 23.269], [6.341, 4.298, 16.244], [5.797, 7.086, 23.333], [5.244, 7.008, 17.618], [10.572, 6.911, 17.722], [8.715, 9.308, 17.308], [9.489, 3.592, 19.719], [4.362, 3.582, 21.803], [6.951, 1.834, 22.9], [5.478, 8.83, 21.512], [6.813, 2.008, 13.774], [9.418, 0.001, 19.718], [7.2, 3.235, 18.763], [9.894, 7.134, 15.699], [4.165, 3.684, 19.685], [6.338, 5.616, 18.674], [0.547, 7.079, 23.328], [5.412, 3.772, 18.019], [5.802, 0.082, 23.326], [9.614, 7.077, 21.801], [5.795, 3.582, 23.332], [8.086, 9.022, 19.217], [4.368, 0.084, 21.8], [2.987, 7.079, 23.271], [6.946, 5.331, 22.904], [5.483, 1.835, 21.511], [8.609, 1.818, 19.187], [5.475, 5.334, 21.517], [2.376, 8.92, 19.248], [2.956, 8.829, 21.315], [2.69, 5.352, 19.091], [5.765, 3.639, 14.506], [3.569, 9.078, 17.553], [1.699, 8.826, 22.896], [4.027, 5.261, 17.543], [8.208, 8.829, 21.316], [2.846, 1.747, 19.165], [0.545, 3.578, 23.33], [9.619, 0.078, 21.798], [6.949, 8.831, 22.898], [1.44, 7.027, 19.31], [1.636, 0.219, 19.509], [1.695, 5.326, 22.9], [9.113, 7.136, 19.432], [5.384, -0.059, 18.132], [5.711, 0.367, 14.447], [8.464, 5.538, 15.636], [7.112, 7.071, 16.308], [2.995, 1.46, 15.63], [9.872, 1.691, 17.524], [0.396, 8.384, 14.768], [7.472, 8.833, 15.95], [7.798, 4.267, 13.932], [9.253, -0.033, 13.71], [10.302, 8.851, 13.034], [10.447, 10.17, 15.228], [4.123, -0.034, 19.714], [10.12, 4.159, 15.506], [0.375, 3.281, 14.058], [6.233, 8.53, 18.614], [7.07, 0.445, 19.005], [9.441, 2.007, 13.951], [2.031, 8.045, 15.408], [6.611, 9.234, 11.47], [10.316, -0.127, 17.093]]}, "run_times": ["melt and quench of 2 cells with the learned potential PET-MAD, 64 runs (164 atoms): 2,055 to 5,384 s each on 4 vCPUs (AMD EPYC, Intel Xeon).", "r²SCAN relaxation, 128 runs (164 atoms): 103 to 858 s each on 16 vCPUs (AMD EPYC, Intel Xeon).", "HSE06 single point, 4 runs (164 atoms): 388 to 704 s each on 16 vCPUs (AMD EPYC, Intel Xeon)."]}